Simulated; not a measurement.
{"formula": "Mg2InNbN4", "space_group": "Pmn2_1", "property": "electronic permittivity and Born charges", "method": {"name": "HSE06 perturbation theory, with the ions held, on the structure from r²SCAN", "program": "dft", "known_error": "In our tests of HSE06 on 19 crystals without moments, the electronic permittivity was typically 2% from the measured one, and at worst 35% too low."}, "notes": ["The indices and the reflectance, at normal incidence, hold well below the gap and above the vibrations, and the polarisability is by Clausius and Mossotti's relation. A single permittivity is a mean over directions, and the single index and the reflectance follow from the mean electronic permittivity. The principal indices are listed lowest first, and the birefringence is their spread.", "Tensors have x along a and y in the plane of a and b, and a Born tensor is that of the atom at its site's listed position, with a row for each direction of the field. An element's sites are numbered in the structure's order.", "The structure's stability wasn't tested in HSE06.", "The remaining notes are on the crystal's structure and ground state.", "The gap in r²SCAN is typically 20 to 30% too narrow, by our tests."], "values": {"electronic_permittivity": 5.22, "refractive_index": 2.28, "principal_refractive_indices": [2.167, 2.333, 2.349], "birefringence": 0.182, "reflectance_below_the_gap": 0.153, "electronic_polarisability_Å3_per_formula_unit": 15.3, "electronic_permittivity_tensor": [[5.52, 0, 0], [0, 4.69, 0], [0, 0, 5.44]], "born_charges_e": [{"site": "Mg", "mean": 2.06, "tensor": [[1.74, 0.12, -0.13], [-0.08, 2.36, -0.11], [0.2, 0.28, 2.08]]}, {"site": "In", "mean": 3.02, "tensor": [[3.6, 0, 0], [0, 2.2, -0.1], [0, 0.66, 3.27]]}, {"site": "Nb", "mean": 3.73, "tensor": [[4.25, 0, 0], [0, 2.87, 0.2], [0, -0.74, 4.07]]}, {"site": "N1", "mean": -2.58, "tensor": [[-1.78, 0, 0], [0, -3.27, 0.58], [0, 1.0, -2.68]]}, {"site": "N2", "mean": -2.68, "tensor": [[-1.7, 0, 0], [0, -1.76, -0.27], [0, -0.11, -4.57]]}, {"site": "N3", "mean": -2.81, "tensor": [[-3.92, -0.97, -0.65], [-0.51, -2.38, -0.36], [-0.43, -0.22, -2.12]]}]}, "structure": {"cell": {"a": 6.859, "b": 5.931, "c": 5.389}, "sites": [["Mg", "4b", 0.2488, 0.1661, 0], ["In", "2a", 0, 0.3347, 0.4992], ["Nb", "2a", 0, 0.6707, 0.9949], ["N", "2a", 0, 0.3538, 0.0951], ["N", "2a", 0, 0.6785, 0.6355], ["N", "4b", 0.2335, 0.8289, 0.1095]], "relaxed_in": "r²SCAN", "starting_structure": "a calculated one from the Alexandria database"}, "ground_state": {"method": "r²SCAN", "program": "dft", "energy_above_hull_meV_per_atom": 34, "magnetic_order": "none"}, "run_times": {"this_property": ["HSE06 single point (16 atoms, 3×3×3 k-mesh): 21 s on 16 vCPUs (Intel Xeon).", "HSE06 DFPT permittivity and Born charges with their ground state (16 atoms, 3×3×3 k-mesh, further k-points of its own for the field's response): 76 s on 16 vCPUs (Intel Xeon).", "Together these used 26 vCPU-minutes."]}}